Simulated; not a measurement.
{"formula": "Mn2Rh5CuB2", "space_group": "P4/mbm", "property": "orbital make-up of the electronic states", "method": {"name": "r²SCAN, with Löwdin's projections of the states", "program": "our DFT code", "known_error": "In our tests on 61 crystals, our DFT code and VASP agreed within 0.05 eV on a centre and 1 point on a share nine times in ten, but another choice of orbitals often changes a share by 10 to 60% of itself, and typically moves a centre by 0.1 eV, or by 0.3 for an early metal's d and 0.7 for a metal's p."}, "notes": ["Our DFT code projects the states on free atoms' orbitals, made orthogonal by Löwdin's method, and our own script averages over energy, so counts and shares are approximate.", "A shell's centre is the mean energy of the middle 80% of its filled states, over all its element's atoms, and its marks are the means around their 10% and 90% points. Its count includes its share of the bonds, so a formally empty shell has one too.", "Energies are from the Fermi level, and states are counted down to −12 eV, or −17 for B 2p. A shell may have gaps between its marks, so its centre is a mean and needn't be a level. Weight in a distant band can pull a mark far out, and the centre too.", "Densities of states are of both spins, and are converged to about 5%, except beside narrow peaks and in dips. Those at the Fermi level are averaged over about 0.1 eV, so beside a steep edge they take in its tail.", "The rest of the states lies in shells that aren't named, such as most elements' outer s, or in no orbital, as between the atoms. Most metals' empty p shells aren't projected on, so their neighbours' counts and shares take in part of that weight.", "The remaining notes are on the crystal's structure and ground state.", "r²SCAN can give a metal moments that are too large, or that the real one lacks, and can choose the wrong order."], "structure": {"cell": {"a": 9.254, "c": 2.875}, "sites": [["Mn", "4g", 0.1774, 0.6774, 0], ["Rh", "2c", 0, 0.5, 0.5], ["Rh", "8j", 0.0698, 0.2151, 0.5], ["Cu", "2a", 0, 0, 0], ["B", "4g", 0.3713, 0.8713, 0]], "relaxed_in": "r²SCAN", "starting_structure": "a calculated one from the Alexandria database"}, "values": {"filled_shells": {"Mn 3d": {"electrons_per_atom": 5.4, "centre_eV": -3.0, "lower_mark_eV": -4.6, "upper_mark_eV": -1.1}, "Rh 4d": {"electrons_per_atom": 8.3, "centre_eV": -2.85, "lower_mark_eV": -5.6, "upper_mark_eV": -0.7}, "Cu 3d": {"electrons_per_atom": 9.7, "centre_eV": -2.46, "lower_mark_eV": -4.0, "upper_mark_eV": -0.9}, "B 2p": {"electrons_per_atom": 2.4, "centre_eV": -4.75, "lower_mark_eV": -6.5, "upper_mark_eV": -1.6}}, "states_at_the_fermi_level_per_eV_per_atom": 0.41, "mean_states_per_eV_per_atom_in_ranges_from_the_fermi_level": {"−1.5 to 0 eV": 1.11, "−0.3 to 0 eV": 0.49, "0 to 0.3 eV": 0.37, "0 to 1.5 eV": 0.33}, "shares_at_the_fermi_level_percent": {"Rh 4d": 65, "Cu 3d": 8, "Mn 3d": 8, "B 2p": 6, "the rest": 13}, "states_at_the_fermi_level_per_eV_per_atom_of_its_element": {"Mn 3d": 0.15, "Rh 4d": 0.53, "Cu 3d": 0.31, "B 2p": 0.13}}, "ground_state": {"method": "r²SCAN", "program": "our DFT code", "energy_above_hull_meV_per_atom": 0, "magnetic_order": "antiferromagnetic"}, "notes_on_the_results": {"notes": ["Within 1.5 eV of the Fermi level the density of states, per eV and atom and averaged over about 0.1 eV, is highest (1.42) at the lower end of that range. Within 1.5 eV of the Fermi level it is lowest (0.24) at +0.95 eV."]}, "run_times": {"this_property": ["Our DFT code, r²SCAN single point with density of states (40 atoms, 7×7×7 k-mesh, 13×13×13 k-mesh for the density of states, spin-polarised): 41 min on 16 vCPUs (Intel Xeon)."]}}